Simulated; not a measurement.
{"formula": "Sr2NdCu2GaO7", "space_group": "Ima2", "property": "magnetic ordering temperature, exchange couplings and magnons", "method": {"name": "r²SCAN linear response, with a classical Monte Carlo", "program": "Our DFT code and UppASD 6.0.2"}, "notes": ["These values belong to the calculated collinear order, which may well not be the real one, and another order would have others.", "The spins are turned slightly, with all the electrons free to relax, and the energy is mapped on E = −Σ J e·e over pairs of unit vectors, so a positive J favours parallel spins.", "The response leaves out the U with which the crystal was relaxed.", "The Curie–Weiss temperature is much rougher than an ordering temperature, and can have the wrong sign where couplings compete.", "A coupling's neighbours are the number of such pairs that an atom of its first site has, on average.", "With the same couplings, quantum spins S would have mean-field and Curie–Weiss temperatures (S + 1)/S times as large as these classical ones.", "The remaining notes are on the crystal's structure and ground state.", "Nd is calculated as trivalent, with its 4f electrons held in the core, so their moment and levels are left out. Its PAW file is pslibrary's, regenerated with an added f projector that was set by agreement with VASP.", "In our tests on ten oxides and oxychlorides of divalent Cu, the gap in r²SCAN with a U missed measured ones by 0.4 eV on average, and was from 1.0 too narrow to 0.4 too wide.", "r²SCAN+U can choose the wrong magnetic order, or give one to a crystal that really has none."], "caution": "Some of these results are doubtful; see the notes after them.", "values": {"neel_temperature_without_4f_moments_K": 211, "mean_field_temperature_without_4f_moments_K": 373, "curie_weiss_temperature_without_4f_moments_K": -328, "model_keeps_the_order": true, "magnon_bandwidth_meV": 401, "fastest_magnon_speed_km_per_s": 130, "mean_spins_with_what_they_induce_μB": {"Cu": 0.66}, "chief_couplings": [{"pair": "Cu–Cu", "distance_Å": 3.53, "neighbours": 1, "spins": "opposed", "J_meV": -1.9}, {"pair": "Cu–Cu", "distance_Å": 3.88, "neighbours": 2, "spins": "opposed", "J_meV": -22.0}, {"pair": "Cu–Cu", "distance_Å": 3.9, "neighbours": 2, "spins": "opposed", "J_meV": -17.7}, {"pair": "Cu–Cu", "distance_Å": 5.44, "neighbours": 2, "spins": "parallel", "J_meV": 4.3}, {"pair": "Cu–Cu", "distance_Å": 5.55, "neighbours": 2, "spins": "parallel", "J_meV": 5.6}, {"pair": "Cu–Cu", "distance_Å": 7.77, "neighbours": 4, "spins": "parallel", "J_meV": -4.7}, {"pair": "Cu–Cu", "distance_Å": 10.89, "neighbours": 2, "spins": "parallel", "J_meV": 1.6}, {"pair": "Cu–Cu", "distance_Å": 11.11, "neighbours": 2, "spins": "parallel", "J_meV": 1.6}, {"pair": "Cu–Cu", "distance_Å": 11.11, "neighbours": 4, "spins": "parallel", "J_meV": 0.0}]}, "structure": {"cell": {"a": 22.952, "b": 5.552, "c": 5.443}, "sites": [["Sr", "8c", 0.1522, 0.0177, 0], ["Nd", "4a", 0, 0, 0.0037], ["Cu", "8c", 0.0769, 0.501, 0.004], ["Ga", "4b", 0.25, 0.5709, 0.9649], ["O", "4b", 0.25, 0.6248, 0.6206], ["O", "8c", 0.0659, 0.2479, 0.2525], ["O", "8c", 0.0685, 0.7506, 0.7549], ["O", "8c", 0.1773, 0.0475, 0.5293]], "relaxed_in": "r²SCAN+U (U = 3 eV on Cu)", "starting_structure": "a calculated one from the Materials Project"}, "ground_state": {"method": "r²SCAN+U", "program": "our DFT code", "energy_above_hull_meV_per_atom": 0, "magnetic_order_without_4f_moments": "antiferromagnetic"}, "notes_on_the_results": {"notes": ["In this calculation it is an insulator. The 4f spins of Nd are left out, since those electrons are held in the core. So these results are for the other spins alone. In the real crystal the 4f spins couple to those, which can change the order, its temperature and its magnons, most where the other spins' own couplings are weak.", "All of one atom's couplings add up to: Cu +96.3 meV. In such a sum each counts as positive where it favours this order. The model fades them out between 7 and 14 Å, and each sum is of the faded ones, though the chief couplings are given whole. In the model, parallel spins lie 91 meV per spin above this order, with the structure held.", "This order isn't quite stable in the model, but cooling it in UppASD finds nothing that is lower by a thousandth of its energy.", "In one direction its order has next to no stiffness, since its layers or chains are hardly coupled or since couplings cancel, and a lone layer or chain of such spins never quite orders. So the Monte Carlo's figure is only an estimate: the temperature at which the order spreads across the finite sample that was simulated, or across one of its layers. Whether and where the real crystal orders would depend on its anisotropy and on quantum fluctuations, which are left out.", "The magnons are from linear spin-wave theory without anisotropy. The long waves' speed in the slowest direction couldn't be settled.", "The response is on a k-mesh of 72 points, with a smearing of 0.05 eV.", "On Cu, r²SCAN's magnons are probably too high, as Sr₂CuO₂Cl₂'s are by nearly half."]}, "run_times": {"this_property": ["Our DFT code, r²SCAN single point (26 atoms, 48 k-points, spin-polarised, light settings): 34 s on 16 vCPUs (AMD EPYC).", "Our DFT code, r²SCAN single point with exchange couplings (26 atoms, 72 k-points, spin-polarised): 7.1 min on 16 vCPUs (Intel Xeon).", "UppASD, classical Heisenberg Monte Carlo temperature scan with the model's ground state and spin waves (4 spins and 256 couplings per cell, supercells of some thousands of spins): 4.9 min on 2 vCPUs (AMD EPYC).", "Together these used 2.2 vCPU-hours."]}}